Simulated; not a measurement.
{"formula": "Mn3PaO8", "space_group": "C2/m", "property": "band gap", "method": {"name": "HSE06, without phonons or spin–orbit coupling", "program": "dft"}, "notes": ["HSE06 exaggerates a metal's splitting of the spins, and can make a half-metal of one that really has no such gap, or no moments.", "The calculation keeps the crystal's symmetry, so it could miss a gap that needs orbitals or charges to order, or atoms to pair.", "The remaining notes are on the crystal's structure and ground state.", "Few compounds of Pa have been made, so a missing competing phase is likelier than usual.", "r²SCAN+U can choose the wrong magnetic order, or give one to a crystal that really has none."], "caution": "Some of these results are doubtful; see the notes after them.", "values": {"band_gap_eV": 0.0, "gap_of_one_spin_eV": 4.13, "sizes_of_the_largest_moments_within_atomic_spheres_μB": {"Mn": 3.09, "O": 0.25}}, "structure": {"cell": {"a": 7.643, "b": 6.978, "c": 5.561, "beta": 106.26}, "sites": [["Mn", "2a", 0, 0, 0], ["Mn", "4f", 0.25, 0.25, 0.5], ["Pa", "2b", 0, 0.5, 0], ["O", "4i", 0.25, 0, 0.0437], ["O", "4i", 0.3075, 0, 0.5792], ["O", "8j", 0.0347, 0.2039, 0.2386]], "relaxed_in": "r²SCAN+U (U = 1.7 eV on Mn)", "starting_structure": "a calculated one from the Alexandria database"}, "ground_state": {"method": "r²SCAN+U", "program": "dft", "energy_above_hull_meV_per_atom": 158, "band_gap_eV": 0.0, "band_gap_with_spin_orbit_eV": 0.0, "magnetic_order": "ferromagnetic"}, "notes_on_the_results": {"notes": ["It is a half-metal in HSE06: the minority spin has a gap of 4.13 eV, with the Fermi level about 0.5 eV above the gap's lower edge.", "In r²SCAN+U it is a half-metal too.", "The remaining notes are on the crystal's structure and ground state.", "The ground state's Fermi level lies about 0.4 eV below a gap of about 1.6 eV, with 1 hole between them for every 12 atoms.", "The crystal comes out as a metal with its U, which suits insulators: a U favours moments, and an order of charges or orbitals that would open a gap can be missed."], "on_the_method": {"known_error": "In our tests HSE06 and r²SCAN disagreed on which magnets are half-metals, as on Co₂MnSi and Co₂FeSi, and we have no test of one spin's gap against measurement."}}, "run_times": {"this_property": ["HSE06 single point with band energies, 4 runs (12 atoms, 147 k-points, bands at 13 k-points, spin-polarised): 7.2 to 13 min each on 16 vCPUs (Intel Xeon), summing to 43 min.", "PBEsol+U single point, 7 runs (12 atoms, 18 k-points, spin-polarised): 6 to 10 s each on 4 vCPUs (Intel Xeon), summing to 62 s.", "PBEsol+U search for the lowest filling of the orbitals (12 atoms, 18 k-points, spin-polarised, light settings): 12 s on 4 vCPUs (Intel Xeon).", "Together these used 11 vCPU-hours."]}}